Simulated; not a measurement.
{"material": "V(110) on Hf-ended SrHfO₃(101) (orthorhombic perovskite structure)", "family": "metal films on oxides and halides", "design": {"metal": "V(110)", "substrate": "SrHfO3(101):Hf"}, "interface": "V(110) on Hf-ended SrHfO₃(101) (orthorhombic perovskite structure)", "metal_structure": "bcc", "model": "A clean film on a clean face, at 0 K. It is strained to a common cell with at least six of its atoms to a layer, and never to a smaller one or a multiple of that, even where the two lattices match, so it usually meets the face at many different sites. The work of adhesion is the work to part them, or twice the metal's surface energy if that is less. The contact angle follows from it by the Young–Dupré equation.", "method": "r²SCAN+rVV10 with PAW at 450 eV, in the DFT code. The learned potential PET-MAD searched for the face's reconstruction and the film's placing, and DFT relaxed the lowest that it found, with the ceramic's lower half held and the film's outer layers rigid. There is no dipole correction. Each material's crystal and surface energy, and an insulator's band edges, were calculated once beforehand, and aren't among this design's timed runs.", "check_against_measurements": {"summary": "The work of adhesion was compared with published wetting, mostly read at second hand (Harding 1970, Ogino 1973, Li 1992, Gladkikh 2015, and others). Nearly all is of liquid drops, whose works were divided by 0.78, the median ratio of the liquids' measured tensions to the calculated surface energies. On 46 pairs, changes were 0.73 J/m² off, against 0.84 for predicting none, but changes of substrate alone were no better than predicting none, and Fe, Co and Ni on silica came out about 1 J/m² too low. So the least change is supported only for a change of metal. A single contact angle, fitted to all pairs, does better, at 0.60. Pairs that reacted in the laboratory were left out, though some are allowed here, such as Ti on MgO. The angle was not scored, and the height and the barrier are unchecked. Three pairs that were found later, on Y₂O₃ and BaTiO₃, were missed by 0.4 to 0.6 J/m², and leave those figures nearly as they are. Only 16 of the listed crystals were compared, so the rest are unchecked, as are films of Sb, Bi and compounds.", "properties": {"work of adhesion": {"bar": "missed, with an error in a change of 0.73 J/m² where at most 0.45 was allowed, and 73% of signs right where 80% were needed", "least_change_taken_as_resolved": "0.8 J/m²"}}, "failed": {"a work of adhesion's change between two substrates": "an error in a change of 0.68 J/m², against a bar of 0.45 and 0.60 for predicting no change"}}, "warnings": ["This face's ending names its highest atoms, or an ionic crystal's highest cation, which needn't make up its whole outer plane."], "work_of_adhesion_J_per_m2": 2.03, "work_to_part_J_per_m2": 2.03, "work_to_part_before_sides_relax_J_per_m2": 3.38, "work_to_part_by_PET_MAD_J_per_m2": 1.68, "given_back_as_sides_relax_J_per_m2": {"film": 0.49, "ceramic": 0.86}, "contact_angle_degrees": 108, "metal_surface_energy_J_per_m2": 2.92, "ceramic_surface_energy_mean_of_both_faces_J_per_m2": 1.5, "first_layer_above_highest_ceramic_atom_angstrom": 1.54, "first_layer_to_nearest_ceramic_atom": {"V–O": {"least_angstrom": 1.93, "mean_angstrom": 2.42, "film_atoms": 21, "film_atoms_near_the_least": 14, "near_means_within_angstrom": 0.35}, "V–Hf": {"least_angstrom": 2.66, "mean_angstrom": 2.94, "film_atoms": 21, "film_atoms_near_the_least": 16, "near_means_within_angstrom": 0.35}, "V–Sr": {"least_angstrom": 4.15, "mean_angstrom": 4.71, "film_atoms": 21, "film_atoms_near_the_least": 7, "near_means_within_angstrom": 0.35}}, "in_the_top_angstrom_of_a_cell_of_the_bare_face": "8 O and 4 Hf", "area_angstrom2": 132.8, "film_principal_strains": [0.0601, -0.0476], "angle_as_laid_between_film_shortest_in_plane_bond_and_face_shortest_repeat_degrees": 0.0, "k_mesh": [3, 2, 1], "electron_barrier_with_HSE06_edges_eV": 1.66, "ceramic_HSE06_gap_on_its_mesh_eV": 5.88, "barrier_range_over_the_middle_atoms_eV": 0.55, "barrier_definition": "The bulk's HSE06 conduction edge, lined up on the electrostatic potential at the slab's middle atoms, less the slab's r²SCAN+rVV10 Fermi level. The range is the span of those atoms' line-ups. That span is between single sites of a thin, relaxed slab, and isn't the mean's error. In 173 test designs the innermost atoms alone moved the mean by at most about 0.25 eV.", "bulk_HSE06_and_r2SCAN_edges_seconds_on_16_CPUs": 79, "crystals": ["SrHfO₃ is indexed in Pnma, with a = 5.781 Å, b = 8.139 Å, c = 5.754 Å, as DFT relaxed it. It started from the Materials Project's entry mp-3378, which PET-MAD relaxed first."], "structure_relaxed_by_PET_MAD": {"cell_angstrom": [[0.0, -8.139, 0.0], [16.313, 0.0, 0.0], [0.0, 0.0, 29.944]], "elements": ["O", "O", "O", "O", "O", "O", "O", "O", "Hf", "Hf", "Hf", "Hf", "Hf", "Hf", "Hf", "Hf", "O", "O", "O", "O", "O", "O", "O", "O", "Sr", "Sr", "Sr", "Sr", "O", "O", "O", "O", "O", "O", "O", "O", "Sr", "Sr", "Sr", "Sr", "O", "O", "O", "O", "O", "O", "O", "O", "Hf", "Hf", "Hf", "Hf", "Hf", "Hf", "Hf", "Hf", "O", "O", "O", "O", "O", "O", "O", "O", "Sr", "Sr", "Sr", "Sr", "O", "O", "O", "O", "O", "O", "O", "O", "Sr", "Sr", "Sr", "Sr", "O", "O", "O", "O", "O", "O", "O", "O", "Hf", "Hf", "Hf", "Hf", "Hf", "Hf", "Hf", "Hf", "O", "O", "O", "O", "O", "O", "O", "O", "Sr", "Sr", "Sr", "Sr", "O", "O", "O", "O", "O", "O", "O", "O", "Sr", "Sr", "Sr", "Sr", "V", "V", "V", "V", "V", "V", "V", "V", "V", "V", "V", "V", "V", "V", "V", "V", "V", "V", "V", "V", "V", "V", "V", "V", "V", "V", "V", "V", "V", "V", "V", "V", "V", "V", "V", "V", "V", "V", "V", "V", "V", "V", "V", "V", "V", "V", "V", "V", "V", "V", "V", "V", "V", "V", "V", "V", "V", "V", "V", "V", "V", "V", "V", "V", "V", "V", "V", "V", "V", "V", "V", "V", "V", "V", "V", "V", "V", "V", "V", "V", "V", "V", "V", "V"], "positions_angstrom": [[10.651, -2.096, 16.119], [2.71, -2.055, 15.922], [12.311, -4.417, 15.895], [4.139, -4.552, 16.506], [12.307, -7.766, 15.93], [4.183, -7.656, 16.495], [14.791, -6.126, 15.965], [6.658, -6.097, 16.027], [10.185, 0.005, 15.861], [2.236, 0.091, 15.642], [14.373, -8.239, 15.716], [6.162, -8.114, 15.674], [14.393, -3.959, 15.785], [6.106, -4.019, 15.762], [10.156, -4.136, 15.725], [2.2, -4.121, 15.633], [14.181, -2.03, 15.133], [5.585, -1.97, 15.71], [8.125, -0.45, 15.707], [0.23, -0.275, 15.724], [8.105, -3.638, 15.684], [0.218, -3.628, 15.756], [9.932, -6.124, 15.308], [2.047, -6.085, 15.05], [12.256, -6.112, 13.882], [4.09, -6.072, 13.49], [-0.112, -6.113, 13.73], [8.105, -6.094, 13.679], [10.356, -3.74, 13.706], [2.395, -3.736, 13.65], [10.368, -0.349, 13.746], [2.409, -0.332, 13.661], [14.184, -7.772, 13.703], [5.86, -7.847, 13.695], [14.213, -4.439, 13.73], [5.837, -4.291, 13.735], [8.375, -2.027, 13.627], [0.135, -2.026, 13.65], [12.278, -2.05, 13.591], [4.204, -2.034, 13.513], [14.533, -2.036, 12.011], [6.389, -2.025, 12.029], [8.188, -4.356, 11.9], [0.062, -4.33, 11.91], [8.191, -7.85, 11.906], [0.062, -7.889, 11.921], [10.547, -6.105, 11.925], [2.38, -6.103, 11.802], [14.328, -0.015, 11.628], [6.18, -0.021, 11.588], [10.242, 0.002, 11.651], [2.07, -0.008, 11.591], [10.24, -4.075, 11.622], [2.064, -4.057, 11.586], [14.331, -4.062, 11.644], [6.178, -4.035, 11.603], [9.907, -2.035, 11.422], [1.783, -2.032, 11.385], [12.276, -0.292, 11.477], [4.138, -0.258, 11.401], [12.278, -3.783, 11.485], [4.136, -3.81, 11.406], [14.13, -6.106, 11.295], [5.938, -6.095, 11.387], [16.295, -6.105, 9.743], [8.139, -6.105, 9.743], [12.169, -6.105, 9.701], [4.013, -6.105, 9.701], [14.565, -3.755, 9.592], [6.409, -3.755, 9.592], [14.565, -0.316, 9.592], [6.409, -0.316, 9.592], [10.022, -7.838, 9.585], [1.866, -7.838, 9.585], [10.022, -4.372, 9.586], [1.866, -4.372, 9.586], [12.403, -2.035, 9.549], [4.247, -2.035, 9.549], [8.297, -2.035, 9.475], [0.141, -2.035, 9.475], [10.555, -2.035, 7.832], [2.399, -2.035, 7.832], [12.292, -4.447, 7.738], [4.136, -4.447, 7.738], [12.293, -7.763, 7.739], [4.136, -7.763, 7.739], [14.728, -6.105, 7.79], [6.572, -6.105, 7.79], [10.256, -8.119, 7.498], [2.1, -8.119, 7.498], [10.256, -4.092, 7.498], [2.1, -4.092, 7.498], [14.327, -0.013, 7.513], [6.171, -0.013, 7.513], [14.327, -4.058, 7.513], [6.171, -4.058, 7.513], [13.905, -2.035, 7.35], [5.749, -2.035, 7.35], [8.219, -0.373, 7.348], [0.062, -0.373, 7.348], [8.219, -3.698, 7.348], [0.062, -3.698, 7.348], [9.945, -6.105, 7.154], [1.788, -6.105, 7.154], [12.31, -6.105, 5.717], [4.154, -6.105, 5.717], [16.077, -6.105, 5.688], [7.92, -6.105, 5.688], [10.437, -3.724, 5.5], [2.281, -3.724, 5.5], [10.438, -0.348, 5.5], [2.281, -0.348, 5.5], [14.201, -7.808, 5.519], [6.045, -7.808, 5.519], [14.201, -4.402, 5.519], [6.045, -4.402, 5.519], [8.526, -2.035, 5.574], [0.37, -2.035, 5.574], [12.217, -2.036, 5.59], [4.061, -2.036, 5.59], [10.028, -7.995, 18.561], [10.089, -10.54, 18.002], [12.313, -9.963, 18.044], [14.646, -9.265, 18.35], [16.75, -8.475, 17.812], [10.068, -13.539, 18.251], [12.29, -12.703, 17.848], [14.505, -11.963, 18.51], [16.754, -11.312, 17.821], [19.067, -10.31, 17.833], [21.809, -9.848, 17.814], [24.132, -8.809, 17.906], [12.368, -7.339, 17.869], [14.684, -14.471, 17.869], [17.057, -13.952, 18.22], [19.284, -13.102, 18.2], [21.573, -12.202, 18.297], [24.2, -11.593, 17.928], [19.314, -7.787, 18.244], [21.681, -15.054, 18.068], [23.906, -14.249, 17.834], [8.751, -7.038, 20.265], [8.812, -9.826, 20.212], [11.196, -9.074, 20.263], [13.481, -8.195, 20.198], [15.782, -7.475, 20.174], [8.841, -12.478, 20.152], [11.135, -11.732, 20.163], [13.424, -10.926, 20.3], [15.804, -10.188, 20.232], [18.108, -9.438, 20.129], [20.488, -8.689, 20.115], [22.798, -7.897, 20.085], [11.163, -14.395, 20.228], [13.468, -13.723, 20.204], [15.821, -12.964, 20.248], [18.105, -12.111, 20.153], [20.446, -11.333, 20.162], [22.834, -10.576, 20.117], [18.121, -14.884, 20.207], [20.489, -14.094, 20.156], [22.838, -13.298, 20.133], [9.977, -8.06, 22.339], [9.977, -10.773, 22.339], [12.308, -9.998, 22.339], [14.638, -9.223, 22.339], [16.968, -8.448, 22.339], [9.977, -13.486, 22.339], [12.308, -12.711, 22.339], [14.638, -11.936, 22.339], [16.968, -11.161, 22.339], [19.299, -10.386, 22.339], [21.629, -9.611, 22.339], [23.959, -8.835, 22.339], [12.308, -7.285, 22.339], [14.638, -14.649, 22.339], [16.968, -13.874, 22.339], [19.299, -13.099, 22.339], [21.629, -12.324, 22.339], [23.959, -11.548, 22.339], [19.299, -7.673, 22.339], [21.629, -15.037, 22.339], [23.959, -14.262, 22.339], [8.812, -7.091, 24.444], [8.812, -9.804, 24.444], [11.142, -9.029, 24.444], [13.473, -8.254, 24.444], [15.803, -7.479, 24.444], [8.812, -12.518, 24.444], [11.142, -11.742, 24.444], [13.473, -10.967, 24.444], [15.803, -10.192, 24.444], [18.134, -9.417, 24.444], [20.464, -8.642, 24.444], [22.794, -7.866, 24.444], [11.142, -14.455, 24.444], [13.473, -13.68, 24.444], [15.803, -12.905, 24.444], [18.134, -12.13, 24.444], [20.464, -11.355, 24.444], [22.794, -10.58, 24.444], [18.134, -14.843, 24.444], [20.464, -14.068, 24.444], [22.794, -13.293, 24.444]]}, "structure_relaxed_by_DFT": {"cell_angstrom": [[0.0, -8.139, 0.0], [16.313, 0.0, 0.0], [0.0, 0.0, 29.944]], "elements": ["O", "O", "O", "O", "O", "O", "O", "O", "Hf", "Hf", "Hf", "Hf", "Hf", "Hf", "Hf", "Hf", "O", "O", "O", "O", "O", "O", "O", "O", "Sr", "Sr", "Sr", "Sr", "O", "O", "O", "O", "O", "O", "O", "O", "Sr", "Sr", "Sr", "Sr", "O", "O", "O", "O", "O", "O", "O", "O", "Hf", "Hf", "Hf", "Hf", "Hf", "Hf", "Hf", "Hf", "O", "O", "O", "O", "O", "O", "O", "O", "Sr", "Sr", "Sr", "Sr", "O", "O", "O", "O", "O", "O", "O", "O", "Sr", "Sr", "Sr", "Sr", "O", "O", "O", "O", "O", "O", "O", "O", "Hf", "Hf", "Hf", "Hf", "Hf", "Hf", "Hf", "Hf", "O", "O", "O", "O", "O", "O", "O", "O", "Sr", "Sr", "Sr", "Sr", "O", "O", "O", "O", "O", "O", "O", "O", "Sr", "Sr", "Sr", "Sr", "V", "V", "V", "V", "V", "V", "V", "V", "V", "V", "V", "V", "V", "V", "V", "V", "V", "V", "V", "V", "V", "V", "V", "V", "V", "V", "V", "V", "V", "V", "V", "V", "V", "V", "V", "V", "V", "V", "V", "V", "V", "V", "V", "V", "V", "V", "V", "V", "V", "V", "V", "V", "V", "V", "V", "V", "V", "V", "V", "V", "V", "V", "V", "V", "V", "V", "V", "V", "V", "V", "V", "V", "V", "V", "V", "V", "V", "V", "V", "V", "V", "V", "V", "V"], "positions_angstrom": [[10.653, -2.098, 16.087], [2.746, -2.065, 15.894], [12.314, -4.397, 15.842], [4.146, -4.54, 16.515], [12.322, -7.743, 15.888], [4.207, -7.698, 16.52], [14.821, -6.138, 15.966], [6.63, -6.082, 15.954], [10.198, 0.023, 15.826], [2.231, 0.061, 15.637], [14.392, -8.265, 15.714], [6.166, -8.1, 15.653], [14.402, -3.979, 15.788], [6.102, -4.014, 15.74], [10.19, -4.182, 15.706], [2.221, -4.125, 15.633], [14.237, -2.043, 15.08], [5.626, -1.964, 15.658], [8.135, -0.392, 15.613], [0.238, -0.257, 15.668], [8.11, -3.64, 15.677], [0.237, -3.656, 15.731], [9.996, -6.131, 15.138], [2.101, -6.097, 15.043], [12.281, -6.123, 13.848], [4.091, -6.071, 13.499], [-0.092, -6.126, 13.759], [8.075, -6.101, 13.69], [10.353, -3.707, 13.686], [2.412, -3.742, 13.64], [10.396, -0.391, 13.717], [2.424, -0.339, 13.641], [14.204, -7.772, 13.692], [5.834, -7.847, 13.672], [14.229, -4.454, 13.715], [5.838, -4.284, 13.712], [8.389, -2.033, 13.644], [0.144, -2.034, 13.664], [12.292, -2.067, 13.612], [4.218, -2.032, 13.514], [14.574, -2.04, 11.984], [6.418, -2.026, 12.009], [8.194, -4.379, 11.881], [0.075, -4.361, 11.896], [8.197, -7.835, 11.894], [0.074, -7.863, 11.9], [10.58, -6.108, 11.888], [2.413, -6.106, 11.784], [14.338, -0.016, 11.638], [6.185, -0.021, 11.592], [10.254, -0.006, 11.658], [2.08, -0.011, 11.596], [10.248, -4.074, 11.629], [2.074, -4.059, 11.591], [14.342, -4.069, 11.656], [6.185, -4.037, 11.604], [9.91, -2.038, 11.38], [1.783, -2.036, 11.366], [12.291, -0.303, 11.464], [4.144, -0.274, 11.372], [12.289, -3.777, 11.479], [4.143, -3.8, 11.384], [14.121, -6.109, 11.281], [5.931, -6.097, 11.371], [16.295, -6.105, 9.743], [8.139, -6.105, 9.743], [12.169, -6.105, 9.701], [4.013, -6.105, 9.701], [14.565, -3.755, 9.592], [6.409, -3.755, 9.592], [14.565, -0.316, 9.592], [6.409, -0.316, 9.592], [10.022, -7.838, 9.585], [1.866, -7.838, 9.585], [10.022, -4.372, 9.586], [1.866, -4.372, 9.586], [12.403, -2.035, 9.549], [4.247, -2.035, 9.549], [8.297, -2.035, 9.475], [0.141, -2.035, 9.475], [10.555, -2.035, 7.832], [2.399, -2.035, 7.832], [12.292, -4.447, 7.738], [4.136, -4.447, 7.738], [12.293, -7.763, 7.739], [4.136, -7.763, 7.739], [14.728, -6.105, 7.79], [6.572, -6.105, 7.79], [10.256, -8.119, 7.498], [2.1, -8.119, 7.498], [10.256, -4.092, 7.498], [2.1, -4.092, 7.498], [14.327, -0.013, 7.513], [6.171, -0.013, 7.513], [14.327, -4.058, 7.513], [6.171, -4.058, 7.513], [13.905, -2.035, 7.35], [5.749, -2.035, 7.35], [8.219, -0.373, 7.348], [0.062, -0.373, 7.348], [8.219, -3.698, 7.348], [0.062, -3.698, 7.348], [9.945, -6.105, 7.154], [1.788, -6.105, 7.154], [12.31, -6.105, 5.717], [4.154, -6.105, 5.717], [16.077, -6.105, 5.688], [7.92, -6.105, 5.688], [10.437, -3.724, 5.5], [2.281, -3.724, 5.5], [10.438, -0.348, 5.5], [2.281, -0.348, 5.5], [14.201, -7.808, 5.519], [6.045, -7.808, 5.519], [14.201, -4.402, 5.519], [6.045, -4.402, 5.519], [8.526, -2.035, 5.574], [0.37, -2.035, 5.574], [12.217, -2.036, 5.59], [4.061, -2.036, 5.59], [10.032, -7.935, 18.529], [10.038, -10.489, 17.966], [12.279, -9.963, 18.046], [14.556, -9.258, 18.345], [16.774, -8.496, 17.863], [9.98, -13.481, 18.293], [12.301, -12.722, 17.825], [14.486, -11.917, 18.493], [16.762, -11.246, 17.799], [18.985, -10.247, 17.834], [21.823, -9.838, 17.812], [24.148, -8.768, 17.887], [12.368, -7.301, 17.821], [14.626, -14.444, 17.876], [17.032, -13.894, 18.246], [19.3, -13.16, 18.216], [21.637, -12.219, 18.278], [24.224, -11.574, 17.876], [19.306, -7.726, 18.235], [21.693, -15.057, 18.08], [23.882, -14.244, 17.859], [8.728, -7.027, 20.239], [8.783, -9.791, 20.18], [11.182, -9.056, 20.23], [13.466, -8.181, 20.171], [15.771, -7.454, 20.143], [8.822, -12.457, 20.154], [11.121, -11.695, 20.124], [13.409, -10.922, 20.272], [15.807, -10.156, 20.198], [18.088, -9.413, 20.122], [20.47, -8.674, 20.119], [22.791, -7.879, 20.06], [11.156, -14.39, 20.202], [13.455, -13.703, 20.171], [15.816, -12.935, 20.239], [18.117, -12.09, 20.108], [20.454, -11.296, 20.139], [22.821, -10.55, 20.083], [18.103, -14.852, 20.194], [20.48, -14.08, 20.152], [22.829, -13.269, 20.118], [9.966, -8.039, 22.258], [9.966, -10.752, 22.258], [12.297, -9.977, 22.258], [14.627, -9.202, 22.258], [16.958, -8.426, 22.258], [9.966, -13.465, 22.258], [12.297, -12.69, 22.258], [14.627, -11.915, 22.258], [16.958, -11.14, 22.258], [19.288, -10.364, 22.258], [21.618, -9.589, 22.258], [23.949, -8.814, 22.258], [12.297, -7.264, 22.258], [14.627, -14.628, 22.258], [16.958, -13.853, 22.258], [19.288, -13.078, 22.258], [21.618, -12.302, 22.258], [23.949, -11.527, 22.258], [19.288, -7.651, 22.258], [21.618, -15.016, 22.258], [23.949, -14.24, 22.258], [8.801, -7.07, 24.362], [8.801, -9.783, 24.362], [11.132, -9.008, 24.362], [13.462, -8.233, 24.362], [15.792, -7.458, 24.362], [8.801, -12.496, 24.362], [11.132, -11.721, 24.362], [13.462, -10.946, 24.362], [15.792, -10.171, 24.362], [18.123, -9.396, 24.362], [20.453, -8.62, 24.362], [22.784, -7.845, 24.362], [11.132, -14.434, 24.362], [13.462, -13.659, 24.362], [15.792, -12.884, 24.362], [18.123, -12.109, 24.362], [20.453, -11.333, 24.362], [22.784, -10.558, 24.362], [18.123, -14.822, 24.362], [20.453, -14.046, 24.362], [22.784, -13.271, 24.362]]}, "notes_on_the_results": {"warnings": ["The ceramic's top, from which the height is taken, is at its highest O, and 0.48 Å above the bare face's. Of the atoms in its outer 1 Å, 8 of 16 O have risen by 0.11 to 0.74 Å, 4 of 8 Hf have risen by 0.13 to 0.22 Å and 4 of 16 O have sunk by 0.15 to 0.41 Å. The rest have kept their heights within 0.1 Å."]}, "run_times": ["search of a film's placings with PET-MAD (204 atoms): 237 s on 16 vCPUs (AMD EPYC).", "r²SCAN+rVV10 relaxation of a slab, 5 runs (84 to 204 atoms): 94 to 1,716 s each on 16 vCPUs (AMD EPYC).", "r²SCAN+rVV10 levels of a slab (204 atoms): 196 s on 16 vCPUs (AMD EPYC)."]}